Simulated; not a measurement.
{"formula": "Sc3Pd3Zn2", "space_group": "P6_3/mcm", "property": "relaxed structure and formation energy", "method": {"name": "r²SCAN", "program": "dft", "known_error": "On alloys and other crystals with few anions or none in our tests, it missed measured formation enthalpies by 0.05 eV per atom and volumes by 1.5% on average. Its competing phases and elements may have used any of our builds. Put on one zero, their energies agreed within 0.13 meV per atom in nine of ten, but about one magnetic run in fifty ended in another state."}, "notes": ["A learned potential took the relaxation's first steps, and DFT finished it. No distortion of lower symmetry was looked for, except any that an order of spins or orbitals brings, so the crystal may be unstable against one.", "The hull is built from a list of measured and predicted phases of these elements, in the same method. Most of those were relaxed by a learned potential and then loosely by DFT, which in a few left the potential's cell as it was.", "In our tests the cohesive energies of 22 transition metals missed by 0.4 eV per atom on average, and a compound carries its elements' errors in proportion.", "The states at the Fermi level are averaged over about 0.1 eV.", "The formation energy is relative to hcp Sc (ferromagnetic in r²SCAN, unlike the real metal; the moments lower that metal by about 40 meV per Sc atom), fcc Pd (ferromagnetic in r²SCAN, unlike the real metal; the moments lower that metal by about 10 meV per Pd atom) and hcp Zn.", "Our list of phases has no other structure of this formula, so none was compared."], "values": {"formation_energy_eV_per_atom": -0.704, "energy_above_hull_meV_per_atom": 77, "cohesive_energy_eV_per_atom": 4.12, "band_gap_eV": 0.0, "states_at_fermi_level_per_eV_per_atom": 0.83, "unenhanced_sommerfeld_coefficient_mJ_per_K2_per_mol_of_atoms": 1.96, "density_g_per_cm3": 6.93, "volume_Å3_per_atom": 17.53, "magnetic_order": "none", "dimensions_of_bonding": 3, "is_polar": false, "nearest_neighbours_Å": {"Zn–Zn": 2.64, "Sc–Pd": 2.68}, "neighbours": {"Sc": "5 Pd (1 at 2.68, 2 at 2.74 and 2 at 2.84 Å), 4 Zn at 3.22 Å and 6 Sc (4 at 3.34 and 2 at 3.55 Å)", "Pd": "5 Sc (1 at 2.68, 2 at 2.74 and 2 at 2.84 Å), 4 Zn at 2.74 Å and 2 Pd at 3.10 Å", "Zn": "2 Zn at 2.64 Å, 6 Pd at 2.74 Å and 6 Sc at 3.22 Å"}, "lowest_mixture_of_other_formulas": [{"formula": "ScPdZn", "space_group": "Cmcm", "share_of_atoms": 0.75, "formation_energy_eV_per_atom": -0.739, "structure_is_from": "the Materials Project"}, {"formula": "ScPd", "space_group": "Pm-3m", "share_of_atoms": 0.25, "formation_energy_eV_per_atom": -0.908, "structure_is_from": "the Materials Project"}], "energy_above_that_mixture_meV_per_atom": 77}, "structure": {"cell": {"a": 7.837, "c": 5.273}, "sites": [["Sc", "6g", 0.2615, 0, 0.25], ["Pd", "6g", 0.6036, 0, 0.25], ["Zn", "4d", "1/3", "2/3", 0]], "relaxed_in": "r²SCAN", "before_relaxation": {"source": "a calculated one from the Alexandria database", "space_group": "P6_3/mcm", "cell": {"a": 7.881, "c": 5.301}, "sites": [["Sc", "6g", 0.2564, 0, 0.25], ["Pd", "6g", 0.6027, 0, 0.25], ["Zn", "4d", "1/3", "2/3", 0]]}}, "notes_on_the_results": {"notes": ["No lower state came from starting with parallel or opposed spins."]}, "run_times": {"relaxation_and_ground_state": ["The learned potential PET-MAD, first guess at the structure, which DFT may not use (16 atoms): 10 s on 4 vCPUs (AMD EPYC).", "r²SCAN single point, 12 runs (16 atoms): from 20 s (175 k-points, light settings) to 1.7 min (175 k-points, spin-polarised, light settings) on 4 vCPUs (Intel Xeon), summing to 11 min.", "r²SCAN single point, 6 runs (spin-polarised, light settings): from 11 s (16 atoms, 175 k-points) to 68 s (32 atoms, 126 k-points) on 16 vCPUs, summing to 2.8 min.", "r²SCAN relaxation (16 atoms, 175 k-points, 6 steps): 16 s on 16 vCPUs (Intel Xeon).", "r²SCAN single point with band energies (16 atoms, 200 k-points, bands at 104 k-points): 26 s on 16 vCPUs (Intel Xeon).", "Together these used 98 vCPU-minutes."]}}